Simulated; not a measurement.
{"formula": "Sc3Cu2In4", "space_group": "C2/m", "property": "a calculation that gave no result", "of": {"calculation": "magnetocrystalline anisotropy", "settings": {"functional": "r2SCAN", "self-consistent": false}}, "method": {"name": "magnetocrystalline anisotropy, for the crystal as relaxed in r²SCAN", "program": "dft"}, "caution": "The crystal's structure or ground state is in some doubt; see the notes after the results.", "structure": {"cell": {"a": 10.337, "b": 4.636, "c": 8.592, "beta": 119.03}, "sites": [["Sc", "2a", 0, 0, 0], ["Sc", "4i", 0.3385, 0, 0.3349], ["Cu", "4i", 0.3937, 0, 0.7186], ["In", "4i", 0.0708, 0, 0.3918], ["In", "4i", 0.295, 0, 0.9432]], "relaxed_in": "r²SCAN", "starting_structure": "a calculated one from the Alexandria database"}, "ground_state": {"method": "r²SCAN", "program": "dft", "energy_above_hull_meV_per_atom": 49, "magnetic_order": "ferromagnetic"}, "notes_on_the_results": {"notes": ["The anisotropy is not settled, since the spins' response to spin–orbit coupling could not be solved.", "The remaining notes are on the crystal's structure and ground state.", "DFT often gives a metal weak moments that the real one lacks, so this one's may not be real."]}, "run_times": {"this_calculation": ["r²SCAN single point with force-theorem magnetic anisotropy, stopped by an error (9 atoms, 240 k-points, spin-polarised): 42 s on 16 vCPUs (AMD EPYC)."]}}